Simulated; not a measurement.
{"fragment": "Ir(cyclo[CCH2CH2CHCHCH2CH2CH])(EtCp)", "formula": "IrC15H20", "abbreviations": {"EtCp": "ethylcyclopentadienyl, C7H9"}, "face": "Ir(111)", "about": "Part of a network of reactions for the thermal atomic layer deposition of Ir on itself. The slab was cut from the crystal at rev-vdW-DF2's lattice (a = 3.859 Å), and is 11.1 Å thick, with its lowest 67% of atoms held. In rev-vdW-DF2's tests of this slab with Cl, CO and an adatom, a finer k-mesh than the energies' moved an energy of adsorption by up to 0.02 eV (1.0%), a wider cell (where the site was the same) by 0.05 eV (2.3%), and more held layers by 0.06 eV (2.9%), where the percentages are of those energies' mean size.", "method": "Plane-wave PAW DFT. rev-vdW-DF2 made the structures and vibrations, from starts that learned potentials proposed, and r²SCAN+rVV10, optB88-vdW and RPBE are single points on those structures. optB88-vdW is close kin to rev-vdW-DF2, so their agreement shows little, and RPBE has no dispersion, so it binds large fragments too weakly. A star marks what is adsorbed. Each fragment is alone in its cell on a clean face, where a film that grows is crowded and rough. Energies are electronic, with no zero-point energy unless they say so. The slab is Ir150, with its lowest 100 atoms held, in a cell of 1.61 nm² by 30 Å, with a dipole correction. Its k-mesh is 2×2 shifted for structures and 3×3 shifted for energies, which are extrapolated from a Gaussian smearing of 0.2 eV. Each energy had a search for lower electronic states. rev-vdW-DF2's also tested for a magnet, and the other methods have spin only where it found one. Free molecules and solids were relaxed in rev-vdW-DF2 too, in cells and meshes of their own, and each method has one cutoff for them and the slab. Atoms count as bonded within 1.22 times the sum of their covalent radii plus 0.1 Å, and hollows of different stacking aren't told apart. Wavenumbers are with the slab held still, so by the reduced mass the stretch of a bond to one of its atoms is too low, by up to about half where that atom is much the lighter.", "search": "The learned potential PET-MAD relaxed 112 starts, which were made by docking it at random sites. It then tried 96 changes to the lowest. Another learned potential relaxed 144 more starts. DFT relaxed 4 of the proposed structures.", "known_errors": ["Against 9 binding energies of H, O and small molecules on Ru, Rh and Ir, derived from measurements, the mean absolute error was 0.33 eV (29% of the mean size) in rev-vdW-DF2, 0.49 (43%) in r²SCAN+rVV10, 0.33 (29%) in optB88-vdW and 0.29 (25%) in RPBE. In rev-vdW-DF2, all of them were too strong. RPBE's error is mostly that of NH₃ and two alkanes, which it binds too weakly or not at all. In rev-vdW-DF2, 7 differences between them of over 0.2 eV (0.61 on average) were 25% off, and 100% had the right sign. So rev-vdW-DF2 missed our pass mark (0.2 eV and 25%, with differences under 50% off and 85% right in sign). Trends between faces are barely tested. No measured case had a halogen, a precursor or a large ligand, or was on Mo or a compound.", "In all 26 whole reactions that were checked against tabulated enthalpies (of metal halides, carbonyls and RuO₄), all four methods put the way from the gaseous precursor to the film too far uphill, by a mean 1.6 to 1.9 eV a molecule (47% to 57% of the mean size). Their spread doesn't show this error, and how it's shared among the steps is unknown.", "A random 75 early fragments were searched again, about three times as hard and from another seed. In rev-vdW-DF2 that found a state over 0.1 eV lower (3% of a mean formation energy) in 6 of them, by at most 0.8 eV. The larger ones among them had had about 50 to 65 starts on PET-MAD, where later ones have 112."], "first_starts_that_became_something_else_on_PET-MAD": {"Ir(cyclo[CCH2CH2CHCHCH2CH2CH])(cyclo[C(CH2CH3)CHCCHCH])* + H*": 6, "Ir(cyclo[CCH2CH2CHCHCH2CH2CH])(cyclo[C(CH2CH3)CCHCHCH])* + H*": 6, "Ir(cyclo[CCH2CH2CHCCH2CH2CH])(EtCp)* + H*": 2, "Ir([CH3][CH2][C]1([C]2[CH][CH2][CH2][CH][CH][CH2][CH2]2)[CH][CH][CH][CH]1)*": 1, "others": 6}, "formation_energy_eV": {"reaction": "Ir(solid) + 15 CH4(g) → Ir(cyclo[CCH2CH2CHCHCH2CH2CH])(EtCp)* + 20 H2(g)", "rev-vdW-DF2": 11.96, "r²SCAN+rVV10": 13.24, "optB88-vdW": 11.99, "RPBE": 17.4, "range": "5.44 eV, 40% of their mean size (1.28 eV without RPBE)", "signs": "agree"}, "in_rev-vdW-DF2": {"bonded": "Ir to 4 Ir; C to 1 Ir (×5)", "bonds_to_the_slab_Å": {"Ir1–Ir(s)": [2.55, 2.6, 2.97, 2.98], "C9–Ir(s)": [2.14], "C10–Ir(s)": [2.16], "C14–Ir(s)": [2.18], "C16–Ir(s)": [2.19], "C18–Ir(s)": [2.03]}, "own_bonds_Å": {"C2–C6": 1.52, "C6–C9": 1.53, "C9–C10": 1.53, "Ir1–C12": 2.14, "C10–C12": 1.52, "C12–C14": 1.51, "C9–C16": 1.5, "C14–C16": 1.44, "Ir1–C18": 2.2, "Ir1–C19": 2.15, "C18–C19": 1.44, "C19–C21": 1.52, "C21–C24": 1.55, "Ir1–C27": 2.2, "C24–C27": 1.53, "Ir1–C29": 2.22, "C27–C29": 1.42, "C29–C31": 1.51, "C18–C34": 1.52, "C31–C34": 1.53}, "bader_charge_e": 0.01, "bader_charges_e": {"Ir1": 0.4, "C2": 0.02, "C6": 0.06, "C9": -0.07, "C10": -0.09, "C12": -0.08, "C14": -0.08, "C16": -0.11, "C18": -0.19, "C19": -0.09, "C21": 0.05, "C24": 0.05, "C27": -0.08, "C29": -0.08, "C31": 0.04, "C34": 0.04}, "work_function_eV": {"clean": 5.75, "with_it": 4.38}, "d_band_centre_of_the_bonded_atoms_when_clean_eV": -2.13, "largest_move_of_a_slab_atom_Å": 0.31, "wavenumbers_cm-1": "54 71 88 95 107 118 133 155 163 178 191 209 233 242 254 289 293 331 339 349 376 389 408 443 476 482 535 559 570 644 667 683 686 735 766 787 794 796 811 848 853 858 874 878 900 917 933 948 954 970 973 982 1000 1015 1023 1040 1041 1055 1067 1079 1128 1136 1152 1167 1183 1192 1202 1209 1223 1245 1264 1272 1282 1297 1299 1304 1306 1347 1349 1354 1383 1400 1414 1425 1426 1427 1439 1458 2749 2839 2862 2893 2906 2910 2924 2928 2931 2949 2959 2963 2973 2986 2987 3002 3011 3016 3031 3063", "poses_and_their_eV_above_it_on_the_structures_mesh": [["Ir to 4 Ir; C to 1 Ir (×5)", 0.0], ["Ir to 4 Ir; C to 1 Ir (×5)", 0.04], ["Ir to 3 Ir; C to 1 Ir (×6)", 0.38]], "structure_Å": "Ir1 0.00 0.00 2.09; C2 5.13 -2.98 3.30; H3 5.67 -3.41 2.42; H4 5.67 -3.31 4.20; H5 4.13 -3.44 3.31; C6 5.08 -1.46 3.21; H7 6.10 -1.06 3.08; H8 4.72 -1.07 4.19; C9 4.18 -0.85 2.14; C10 2.68 -1.13 2.26; H11 2.42 -2.06 2.78; C12 2.02 0.12 2.80; H13 1.99 0.16 3.90; C14 2.93 1.22 2.32; H15 2.80 2.24 2.69; C16 4.24 0.65 2.11; H17 5.17 1.17 2.38; C18 -1.85 1.17 2.33; C19 -0.73 1.81 2.99; H20 -0.27 2.67 2.48; C21 -0.54 1.80 4.50; H22 -1.26 2.48 4.98; H23 0.45 2.22 4.69; C24 -0.62 0.38 5.12; H25 -1.62 0.20 5.55; H26 0.09 0.33 5.96; C27 -0.30 -0.75 4.14; H28 0.56 -1.36 4.41; C29 -1.25 -1.38 3.30; H30 -1.05 -2.41 3.00; C31 -2.71 -0.99 3.25; H32 -3.25 -1.43 4.12; H33 -3.16 -1.46 2.35; C34 -2.93 0.53 3.17; H35 -2.95 0.99 4.17; H36 -3.92 0.73 2.72; Ir(s) -2.07 1.17 0.31; Ir(s) -0.77 -1.29 -0.03; Ir(s) 0.65 1.23 -0.05; Ir(s) 1.97 -1.24 0.23; Ir(s) 4.71 -1.24 0.10; Ir(s) 3.36 1.21 0.18"}, "notes_on_the_results": {"doubts": ["It has a ring that lies on the slab, and holds its Ir by only one carbon, so it's well on the way to splitting."]}, "run_times": ["a search for a fragment's poses with the learned potential PET-MAD (186 atoms): 2,216 s on 16 vCPUs (AMD EPYC).", "relaxations with a learned potential, and not DFT (186 atoms): 29 s on one shared H100.", "rev-vdW-DF2 relaxation of a slab, 5 runs (150 to 186 atoms): 177 to 1,113 s each on 16 vCPUs (AMD EPYC).", "a run of the DFT code that needed more memory, 2 runs (150 to 186 atoms): 260 to 416 s each on 16 vCPUs (AMD EPYC).", "rev-vdW-DF2 single point on a slab, with a search for lower electronic states, 2 runs (150 to 186 atoms): 962 to 1,058 s each on 32 vCPUs (AMD EPYC).", "r²SCAN+rVV10 single point on a slab, with a search for lower electronic states, 2 runs (150 to 186 atoms): 475 to 773 s each on 16 vCPUs (AMD EPYC).", "optB88-vdW single point on a slab, with a search for lower electronic states, 2 runs (150 to 186 atoms): 189 to 333 s each on 16 vCPUs (AMD EPYC).", "RPBE single point on a slab, with a search for lower electronic states, 2 runs (150 to 186 atoms): 123 to 280 s each on 16 vCPUs (AMD EPYC).", "rev-vdW-DF2 single point on a slab, with a search for lower electronic states (150 atoms): 111 s on 16 vCPUs (AMD EPYC).", "rev-vdW-DF2 force constants of an adsorbate by finite differences in the DFT code, 6 runs (186 atoms): 2,272 to 3,627 s each on 16 vCPUs (AMD EPYC)."]}